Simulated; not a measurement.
{"formula": "YAg3Se3", "space_group": "P-31m", "property": "effective masses", "method": {"name": "r²SCAN without spin–orbit coupling or phonons, as the bare bands' conductivity masses, averaged over each edge's carriers at 300 K", "program": "The DFT code and BoltzTraP2 26.3.1", "known_error": "In our tests against HSE06 with spin–orbit coupling, r²SCAN's mean masses were 8% off for the electrons of 12 semiconductors and 13% off for the holes of nine, which were mostly too light."}, "notes": ["A carrier's mass is the harmonic mean over directions.", "The distance to the next band is the least at one k-point, among the states within 0.1 eV of the edge.", "Spin–orbit coupling splits a degenerate valence top, and can make the holes' density-of-states mass lighter.", "The remaining notes are on the crystal's structure and ground state.", "r²SCAN puts Cu's and Ag's filled d levels too high, so such a compound's gap is typically 0.6 to 1.1 eV too narrow, and can close."], "values": {"electron_mass_mₑ": 0.17, "electron_masses_by_direction_mₑ": {"in the ab plane": 0.19, "along c": 0.13}, "electron_density_of_states_mass_mₑ": 0.16, "effective_density_of_conduction_states_at_300_K_per_cm3": 1.6e+18, "conduction_bottom_at": "Γ", "distance_to_the_next_conduction_band_eV": 1.44, "hole_mass_mₑ": 0.73, "hole_masses_by_direction_mₑ": {"in the ab plane": 0.81, "along c": 0.6}, "hole_density_of_states_mass_mₑ": 2.2, "effective_density_of_valence_states_at_300_K_per_cm3": 8.3e+19, "valence_top_at": "Γ", "distance_to_the_next_valence_band_eV": 0.0}, "structure": {"cell": {"a": 7.414, "c": 6.968}, "sites": [["Ag", "6k", 0.337, 0, 0.3844], ["Y", "2c", "1/3", "2/3", 0], ["Se", "6k", 0.3361, 0, 0.7824]], "relaxed_in": "r²SCAN", "starting_structure": "a calculated one, made by putting other elements into a structure from the Materials Project or the Crystallography Open Database and relaxing it with the learned potential PET-OMat"}, "ground_state": {"method": "r²SCAN", "program": "dft", "energy_above_hull_meV_per_atom": 29, "magnetic_order": "none"}, "notes_on_the_results": {"notes": ["Two bands meet at the valence top, to within 5 meV."]}, "run_times": {"this_property": ["r²SCAN single point with band energies (14 atoms, 36 k-points, bands at 33 k-points): 21 s on 4 vCPUs (AMD EPYC).", "r²SCAN single point with band energies, 5 runs (14 atoms, 36 k-points): from 18 s (bands at 121 k-points) to 24 s (bands at 320 k-points) on 16 vCPUs (AMD EPYC), summing to 1.8 min.", "BoltzTraP2, band interpolation and Boltzmann transport (14 atoms, 5 bands, 644 irreducible k-points): 16 s on 4 vCPUs (AMD EPYC).", "Together these used 30 vCPU-minutes."]}}